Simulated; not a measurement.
{"formula": "Ir3Te2Se6", "space_group": "R-3", "property": "electric field gradients and quadrupole couplings", "method": {"name": "r²SCAN", "program": "dft", "known_error": "These runs use's own PAW data, which differ from the ground state's."}, "notes": ["The gradients are for atoms at rest. Vzz is the tensor's principal value of largest size. A coupling is the size of eQVzz/h, for the isotope's tabulated quadrupole moment Q (Stone, IAEA, INDC(NDS)-0833, 2021).", "Spin–orbit coupling is left out, which can move the gradients at and beside Ir and Te. In our tests it moved some heavy elements' by next to nothing, and Bi's in Bi₂Se₃ by over half."], "caution": "Some of these results are doubtful; see the notes after them.", "structure": {"cell": {"a": 8.954, "c": 10.286}, "sites": [["Ir", "9d", 0.5, 0, 0.5], ["Te", "6c", 0, 0, 0.1347], ["Se", "18f", 0.0106, 0.2659, 0.3741]], "relaxed_in": "r²SCAN", "starting_structure": "a calculated one, made by putting other elements into a structure from the Materials Project or the Crystallography Open Database and relaxing it with the learned potential PET-OMat"}, "values": {"sites": {"Ir": {"Vzz_1e21_V_per_m2": -5.84, "asymmetry": 0.78, "Vzz_axis": "at 72° to its shortest bond (to Se)", "isotope": "191Ir", "quadrupole_coupling_size_MHz": 115, "highest_NQR_line_MHz": 63.1}, "Te": {"Vzz_1e21_V_per_m2": 23.4, "asymmetry": 0.0}, "Se": {"Vzz_1e21_V_per_m2": -31.1, "asymmetry": 0.92}}}, "ground_state": {"method": "r²SCAN", "program": "dft", "energy_above_hull_meV_per_atom": 42, "magnetic_order": "none"}, "notes_on_the_results": {"notes": ["At Ir, a coarser mesh of k-points changes the gradient by 6%.", "By Löwdin's projections in the DFT code, Ir's d orbitals hold 8.01 electrons, and dxy + dx²−y² − (dxz + dyz)/2 − dz² is −0.14, with z along the axis of Vzz. These counts move charge from anions to cations, so they compare only between sites with like neighbours, and to about 0.03 electron. A positive imbalance makes Vzz more positive, but uneven p orbitals, which aren't counted, often outweigh it.", "The gradient at Ir is less sure than the known error says.", "At Te and Se, a coarser mesh of k-points may change the gradient by up to a quarter, or by 0.04 × 10²¹ V/m² where it is small.", "Where the asymmetry is near 1, Vzz's sign and axis say little."]}, "run_times": {"this_property": ["r²SCAN single point with electric field gradients (11 atoms, 896 k-points): 2.7 min on 4 vCPUs (Intel Xeon).", "r²SCAN single point with electric field gradients on a coarser k-mesh as a check (11 atoms, 432 k-points): 53 s on 4 vCPUs (Intel Xeon).", "r²SCAN single point (11 atoms, 432 k-points): 17 s on 16 vCPUs (AMD EPYC).", "Together these used 19 vCPU-minutes."]}}